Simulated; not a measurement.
{"formula": "CoRuRh2Ir4", "space_group": "P2/m", "property": "electric field gradients and quadrupole couplings", "method": {"name": "r²SCAN", "program": "dft", "known_error": "These runs use the DFT code's usual PAW data, as the ground state did."}, "notes": ["The gradients are for atoms at rest. Vzz is the tensor's principal value of largest size. A coupling is the size of eQVzz/h, for the isotope's tabulated quadrupole moment Q (Stone, IAEA, INDC(NDS)-0833, 2021). A site's number counts its element's sites in the structure's order.", "Spin–orbit coupling is left out, which can move the gradients at and beside Ir. In our tests it moved some heavy elements' by next to nothing, and Bi's in Bi₂Se₃ by over half.", "The gradients are those of the magnetic state, whose order, uneven filling of the orbitals or slight distortion can give a site a gradient or an asymmetry that the structure's symmetry forbids. Where it makes a site's atoms differ, the largest is given. An NQR line leaves out the hyperfine field of that order, which would split it.", "The remaining notes are on the crystal's structure and ground state.", "r²SCAN puts the magnetic metals Cr, Fe and Co too low in energy beside many of their compounds, so one that has been made can seem unstable, most of all where that element is among its competing phases.", "r²SCAN can give a metal moments that are too large, or that the real one lacks, and can choose the wrong order."], "caution": "Some of these results are doubtful; see the notes after them.", "structure": {"cell": {"a": 4.643, "b": 2.687, "c": 8.892, "beta": 100.09}, "sites": [["Co", "1a", 0, 0, 0], ["Ru", "1e", 0.5, 0.5, 0], ["Rh", "1f", 0, 0.5, 0.5], ["Rh", "1g", 0.5, 0, 0.5], ["Ir", "2m", 0.251, 0, 0.7553], ["Ir", "2n", 0.2466, 0.5, 0.2442]], "relaxed_in": "r²SCAN", "starting_structure": "a calculated one from the Alexandria database"}, "values": {"sites": {"Co": {"Vzz_1e21_V_per_m2": -0.74, "asymmetry": 0.05, "isotope": "59Co", "quadrupole_coupling_size_MHz": 7.51, "highest_NQR_line_MHz": 1.61}, "Ru": {"Vzz_1e21_V_per_m2": -2.09, "asymmetry": 0.67, "isotope": "101Ru", "quadrupole_coupling_size_MHz": 23.3, "highest_NQR_line_MHz": 6.5}, "Rh1": {"Vzz_1e21_V_per_m2": -1.39, "asymmetry": 0.1}, "Rh2": {"Vzz_1e21_V_per_m2": 1.17, "asymmetry": 0.86}, "Ir1": {"Vzz_1e21_V_per_m2": 2.9, "asymmetry": 0.56, "Vzz_axis": "at 21° to its shortest bond (to Co)", "isotope": "191Ir", "quadrupole_coupling_size_MHz": 57.3, "highest_NQR_line_MHz": 30.1}, "Ir2": {"Vzz_1e21_V_per_m2": 4.05, "asymmetry": 0.02, "Vzz_axis": "at 31° to its shortest bond (to Co)", "isotope": "191Ir", "quadrupole_coupling_size_MHz": 79.9, "highest_NQR_line_MHz": 40.0}}}, "ground_state": {"method": "r²SCAN", "program": "dft", "energy_above_hull_meV_per_atom": 45, "magnetic_order": "antiferromagnetic"}, "notes_on_the_results": {"notes": ["At Ir1, a coarser mesh of k-points changes the gradient by 12%.", "At Ir2, a coarser mesh of k-points changes the gradient by 11%.", "By Löwdin's projections in the DFT code, Ir1's d orbitals hold 7.85 electrons, and dxy + dx²−y² − (dxz + dyz)/2 − dz² is −0.08, with z along the axis of Vzz; Ir2's d orbitals hold 7.88 electrons, and dxy + dx²−y² − (dxz + dyz)/2 − dz² is −0.10, with z along the axis of Vzz. These counts move charge from anions to cations, so they compare only between sites with like neighbours, and to about 0.03 electron. A positive imbalance makes Vzz more positive, but uneven p orbitals, which aren't counted, often outweigh it.", "The gradient at Ir1 and Ir2 is less sure than the known error says.", "At Co, Ru, Rh1 and Rh2, a coarser mesh of k-points may change the gradient by up to a quarter, or by 0.04 × 10²¹ V/m² where it is small.", "Where the asymmetry is near 1, Vzz's sign and axis say little."]}, "run_times": {"this_property": ["r²SCAN single point with electric field gradients (16 atoms, 816 k-points, spin-polarised): 5.1 min on 16 vCPUs (Intel Xeon).", "r²SCAN single point with electric field gradients on a coarser k-mesh as a check (16 atoms, 432 k-points, spin-polarised): 3.6 min on 16 vCPUs (Intel Xeon).", "r²SCAN single point (16 atoms, 432 k-points, spin-polarised): 1.9 min on 16 vCPUs (AMD EPYC).", "Together these used 2.8 vCPU-hours."]}}